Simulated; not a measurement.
{"formula": "LiVO2(TeO3)", "space_group": "P2_12_12_1", "property": "spin–orbit splittings at the band edges", "method": {"name": "r²SCAN with spin–orbit coupling", "program": "dft", "known_error": "In our tests on 11 semiconductors with no atom heavier than tellurium, r²SCAN's split-off energies were typically 5% under the measured ones (in Carrier and Wei, arXiv:cond-mat/0403409), while its gaps are usually too narrow, and its spin splittings have had only one test against measurement (Sakano et al., arXiv:1205.3005)."}, "notes": ["The bands, and so the gap, were made self-consistent with spin–orbit coupling, with no atom moved.", "Coordinates of k are in the reciprocal axes of the conventional cell.", "The remaining notes are on the crystal's structure and ground state.", "In a chromate or an alkali metal's vanadate, the gap in r²SCAN can be too wide, as four were by 15 to 23% in our tests."], "caution": "The crystal's structure or ground state is in some doubt; see the notes after the results.", "values": {"r²SCAN_gap_without_the_coupling_eV": 2.98, "r²SCAN_gap_with_the_coupling_eV": 2.96, "valence_top_at": "near k = (0, 0.01, 0)", "conduction_bottom_at": "near k = (0.38, 0.19, 0)", "valence_spin_splitting_meV": 0, "valence_spin_splitting_coefficient_α_eV_Å": "under 0.05", "conduction_spin_splitting_meV": 17}, "structure": {"cell": {"a": 5.131, "b": 8.329, "c": 9.579}, "sites": [["Li", "4a", 0.0372, 0.1197, 0.0263], ["V", "4a", 0.0421, 0.4769, 0.1481], ["Te", "4a", 0.0374, 0.1844, 0.6468], ["O", "4a", 0.1591, 0.5079, 0.3094], ["O", "4a", 0.1644, 0.0233, 0.5315], ["O", "4a", 0.1834, 0.6762, 0.0812], ["O", "4a", 0.2157, 0.1004, 0.8079], ["O", "4a", 0.2128, 0.3246, 0.0895]], "relaxed_in": "r²SCAN", "starting_structure": "a calculated one from the Materials Project"}, "ground_state": {"method": "r²SCAN", "program": "dft", "energy_above_hull_meV_per_atom": 0, "magnetic_order": "none"}, "notes_on_the_results": {"notes": ["Without the coupling, neither edge is a threefold level that lies clear of the other bands, so no split-off energy is given.", "Spins at the valence edge: the band's two branches lie within 1 meV of each other. Near Γ they have no splitting that is linear in k, or one with a coefficient under 0.05 eV Å.", "Spins at the conduction edge: the band's two branches lie 17 meV apart. The edge is a valley away from the k-points at which time reversal makes them meet, so it has no Rashba coefficient.", "The remaining notes are on the crystal's structure and ground state.", "Learned potentials relaxed some other structures of this formula and put them higher, and DFT didn't calculate them, so one may still be lower."]}, "run_times": {"this_property": ["r²SCAN+SOC single point with band energies (32 atoms, 24 k-points, with a search for the band edges): 30 min on 16 vCPUs (AMD EPYC)."]}}